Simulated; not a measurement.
{"step": "Al(CH3CH(CH2)CH3)3* + RhCl(PF3)2* → Al(CH3CH(CH2)CH3)3Cl* + Rh(PF3)2*", "abbreviations": {"CH3CH(CH2)CH3": "isobutyl, C4H9"}, "face": "RhAl(110)", "about": "Part of a network of reactions for the thermal atomic layer deposition of RhAl on itself. The slab was cut from the crystal at rev-vdW-DF2's lattice (a = 2.990 Å), and is 6.4 Å thick, with its lowest 50% of atoms held and Al and Rh outermost. In rev-vdW-DF2 it had the lowest surface energy of 8 endings of 5 low-index faces that aren't polar, each in its smallest cell, at chemical potentials midway between those of the film's equilibria with its two neighbouring solids. In rev-vdW-DF2's tests of this slab with Cl, CO and an adatom, a finer k-mesh than the energies' moved an energy of adsorption by up to 0.04 eV (2.3%), a wider cell (where the site was the same) by 0.009 eV (0.5%), and more held layers by 0.06 eV (3.7%), where the percentages are of those energies' mean size.", "method": "Plane-wave PAW DFT in our DFT code. rev-vdW-DF2 made the structures and vibrations, from starts that learned potentials proposed, and r²SCAN+rVV10, optB88-vdW and RPBE are single points on those structures. optB88-vdW is close kin to rev-vdW-DF2, so their agreement shows little, and RPBE has no dispersion, so it binds large fragments too weakly. A star marks what is adsorbed. Each fragment is alone in its cell on a clean face, where a film that grows is crowded and rough. Energies are electronic, with no zero-point energy unless they say so. The slab is Al56Rh56, with its lowest 56 atoms held, in a cell of 1.77 nm² by 25 Å, with a dipole correction. Its k-mesh is 2×2 shifted for structures and 2×2 shifted for energies, which are extrapolated from a Gaussian smearing of 0.2 eV. Each energy had a search for lower electronic states. rev-vdW-DF2's also tested for a magnet, and the other methods have spin only where it found one. Reactants and products are each at their lowest found, and apart, from runs that aren't among those timed here. For a metal complex that any cycle doses, a whole silane, H2, O2, O3 and N2O, that is only among the forms in which it lands from the gas.", "search": "The learned potential PET-MAD began 36 scans and 80 guesses with the bonds half made, and refined the lowest.", "known_errors": ["Against 9 binding energies of H, O and small molecules on Ru, Rh and Ir, derived from measurements, the mean absolute error was 0.33 eV (29% of the mean size) in rev-vdW-DF2, 0.49 (43%) in r²SCAN+rVV10, 0.33 (29%) in optB88-vdW and 0.29 (25%) in RPBE. In rev-vdW-DF2, all of them were too strong. RPBE's error is mostly that of NH₃ and two alkanes, which it binds too weakly or not at all. In rev-vdW-DF2, 7 differences between them of over 0.2 eV (0.61 on average) were 25% off, and 100% had the right sign. So rev-vdW-DF2 missed our pass mark (0.2 eV and 25%, with differences under 50% off and 85% right in sign). Trends between faces are barely tested. No measured case had a halogen, a precursor or a large ligand, or was on Mo or a compound.", "In all 26 whole reactions that were checked against tabulated enthalpies (of metal halides, carbonyls and RuO₄), all four methods put the way from the gaseous precursor to the film too far uphill, by a mean 1.6 to 1.9 eV a molecule (47% to 57% of the mean size). Their spread doesn't show this error, and how it's shared among the steps is unknown.", "A random 162 steps were searched again on PET-MAD alone, about three times as hard and from another seed. In rev-vdW-DF2 its top was over 0.1 eV lower (about 14% of a typical barrier) in 24, and that much higher in 11. Only 10 of the lower ones were converged saddles that lead to the products, and those were at most 0.5 eV lower.", "As a test of the program alone, VASP made r²SCAN+rVV10 single points on the same structures for 1099 steps of smaller fragments without spin. Its barriers differed from our DFT code's by a mean 0.004 eV (0.6% of their mean size), and by at most 0.03."], "outcome": "Its barrier is unknown, which doesn't show that the step is slow. The search with the potential found no path from these reactants to these products.", "reaction_energy_eV": {"rev-vdW-DF2": -0.48, "r²SCAN+rVV10": -0.45, "optB88-vdW": -0.61, "RPBE": -0.85, "range": "0.40 eV, 67% of their mean size (0.16 eV without RPBE)", "signs": "agree"}, "notes": ["Whatever has over nine atoms other than H is in a wider cell than the rest. Each energy is taken against its own cell's clean slab."], "run_times": ["a search for a fragment's poses with the learned potential PET-MAD (152 atoms): 2,485 s on 16 vCPUs (Intel Xeon).", "a search for a step's saddles with the learned potential PET-MAD (162 atoms): 2,681 s on 16 vCPUs (AMD EPYC)."]}